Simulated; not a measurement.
{"formula": "Mg2CoCr3S8", "space_group": "R-3m", "property": "magnetic ground state among collinear orders", "method": {"name": "r²SCAN", "program": "dft", "known_error": "On insulators without a U in our tests, it told rightly whether a magnet has a net moment or is an antiferromagnet in 124 of 135, missed measured ordered moments by 0.4 μB on average, and gave an order to 9 of 22 that really have none. Its competing phases and elements may have used one too. Put on one zero, their energies agreed within 0.13 meV per atom in nine of ten, but about one magnetic run in fifty ended in another state."}, "notes": ["The moments are spins alone, and a site's is that within a sphere whose radius is about 0.4 of its atom's shortest bond.", "A label such as S1 counts that element's sites, in the structure's order."], "caution": "Some of these results are doubtful; see the notes after them.", "structure": {"cell": {"a": 7.137, "c": 17.413}, "sites": [["Mg", "6c", 0, 0, 0.3748], ["Co", "3a", 0, 0, 0], ["Cr", "9d", 0.5, 0, 0.5], ["S", "6c", 0, 0, 0.2374], ["S", "18h", 0.146, 0.854, 0.0841]], "relaxed_in": "r²SCAN", "starting_structure": "a calculated one from the Materials Project"}, "values": {"magnetic_order": "antiferromagnetic", "kind_of_order_is_decided_in_this_method": true, "net_moment_μB_per_formula_unit": 0.0, "site_moments_μB": {"Cr": [2.76, -2.76], "S1": [0.06, -0.06], "S2": [0.06, -0.06]}, "list_of_orders": [{"order": "the ground state's order (spins opposed in none of the Cr–Cr pairs at 3.57 Å, all at 6.16 Å and none at 6.18 Å)", "energy_meV_per_magnetic_atom": -3.8}, {"order": "parallel spins", "energy_meV_per_magnetic_atom": 0}, {"order": "spins opposed in 1/3 of the Cr–Cr pairs at 3.57 Å, 1/3 at 6.16 Å and 2/3 at 6.18 Å", "energy_meV_per_magnetic_atom": 8.0}, {"order": "spins opposed in 2/3 of the Cr–Cr pairs at 3.57 Å, 1/3 at 6.16 Å and 1/3 at 6.18 Å", "energy_meV_per_magnetic_atom": 19.1}]}, "ground_state": {"method": "r²SCAN", "program": "dft", "energy_above_hull_meV_per_atom": 37}, "notes_on_the_results": {"notes": ["By their coarse meshes of k-points, the list's energies can be several meV off.", "Spins are parallel out to 3.57 Å, and opposed in all of the Cr–Cr pairs at 6.16 Å and in none at 6.18 Å. The spins form alternating (001) layers, 5.8 Å apart.", "This is the lowest state found from 13 collinear starts. The list's distances and energies, per Cr, are from rougher runs with fewer k-points, on the structure relaxed from parallel spins. With the full k-points, and relaxed only where that promised a gain, this state lies 3.9 meV per Cr below parallel spins. Relaxing this order promised next to no gain, so its structure is the one to which the parallel start relaxed. The list leaves out further states, from +21 up.", "Without a U, the gap in r²SCAN of a compound with moments on an open d shell can be several times too narrow."]}}